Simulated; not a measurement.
{"formula": "Sc2Mn2Ge2C", "space_group": "C2/m", "property": "magnetocrystalline anisotropy and orbital moments", "method": {"name": "r²SCAN with spin–orbit coupling, in the projected form, by second variation, summed by tetrahedra", "program": "dft", "known_error": "On 20 ferromagnetic metals in our tests, given their measured structures and orders, it had the measured easy direction for 16 and the anisotropy constant within a factor of two for 10, but another order can reverse its sign. r²SCAN has no unique form for spins that can tilt. On 60 random magnets with small cells, in the DFT code but with smearing, older PAW data and coarser k-meshes, the spin–orbit part in its multicollinear form, which we trust less, differed from the projected form's by a median of 21%, and had the other sign for 6. In the projected form, second variation came within 10% of self-consistent runs for 56 of the 58 of those that had both."}, "notes": ["In the calculated order, spins are opposed in all of the Mn–Mn pairs at 2.63 Å and in none at 3.63 Å. The real crystal's pattern can be another.", "The anisotropy is for 0 K, and includes the dipolar energy. We haven't tested the orbital moments against measurements.", "The remaining notes are on the crystal's structure and ground state.", "r²SCAN can give a metal moments that are too large, or that the real one lacks, and can choose the wrong order."], "caution": "The crystal's structure or ground state is in some doubt; see the notes after the results.", "structure": {"cell": {"a": 10.614, "b": 3.628, "c": 6.794, "beta": 125.15}, "sites": [["Sc", "4i", 0.439, 0, 0.7258], ["Mn", "4i", 0.1994, 0, 0.0785], ["Ge", "4i", 0.1431, 0, 0.6587], ["C", "2a", 0, 0, 0]], "relaxed_in": "r²SCAN", "starting_structure": "a calculated one from the Open Quantum Materials Database"}, "values": {"anisotropy_constant_MJ_per_m3": 0.056, "anisotropy_energy_meV_per_magnetic_atom": 0.019, "easy_axis": "b", "hard_axis": "[1 0 0.43]", "direction_is_clear_of_the_k_point_error": true, "orbital_moments_μB": {"spins along b": {"Mn": 0.008}, "spins along [0.23 0 1]": {"Mn": 0.006}}}, "ground_state": {"method": "r²SCAN", "program": "dft", "energy_above_hull_meV_per_atom": 37, "magnetic_order": "antiferromagnetic"}, "notes_on_the_results": {"notes": ["Spin–orbit coupling is added to the collinear state by second variation. In r²SCAN the spin moments within atomic spheres are Mn ±2.42, Ge ±0.04 μB.", "The easiest direction is b. Spins along [0.23 0 1] cost 0.0187 meV per magnetic atom more, and along [1 0 0.43], the hardest, 0.1372. The barrier between the first two is K = 0.056 MJ/m³, to within about 0.022 from the k-points and how they are summed.", "In meV per magnetic atom, the energy along [0.23 0 1] less that along b is made of +0.0181 from spin–orbit coupling in second variation with smearing, −0.0012 from removing the smearing and +0.0017 from the dipolar fields between the atoms (without a sample's shape). Half the change in each element's spin–orbit energy is Sc −0.0022, Mn −0.0121, Ge +0.0312, C −0.0003. That splits what two elements cause together equally between them, and would add up to the first part if second order were exact.", "Orbital moments are means over a site's atoms, projected on orthogonalised (Löwdin) atomic orbitals, in second variation, and positive where parallel to the atom's spin.", "The dipolar part is summed over the spin density of the run without spin–orbit coupling. It leaves out each atom's field on itself, taking an atom to be all the points that lie nearest to it. With touching spheres as the atoms, it would be +0.0023 meV per magnetic atom, in place of +0.0017.", "In its projected form, r²SCAN sees the spin density only along the direction that is being tested, so a tilt of the spins away from that direction has no exchange field.", "The finest k-mesh has 9,720 points. The directions' energies are summed on it by tetrahedra, which have no smearing but converge more slowly with the k-mesh. The density, the spin and orbital moments and the elements' shares have a Gaussian smearing of 0.1 eV. The PAW data and the cutoff, of 528 eV, are the defaults of the DFT code.", "The remaining notes are on the crystal's structure and ground state.", "The crystal lies 37 meV per atom above another structure of this formula, one from Alexandria in space group I4/mmm."]}, "run_times": {"this_property": ["r²SCAN single point (7 atoms, 360 k-points, spin-polarised): 40 s on 4 vCPUs (Intel Xeon).", "NumPy and SciPy, dipolar sum over the spin density: 3 s on 4 vCPUs (Intel Xeon).", "r²SCAN single point with force-theorem magnetic anisotropy, continued from the converged state, 2 runs (7 atoms, 360 k-points, spin-polarised): 6.2 min (2,880-point k-mesh for the non-self-consistent bands) and 22 min (9,720-point k-mesh for the non-self-consistent bands) on 4 vCPUs (Intel Xeon).", "Together these used 1.9 vCPU-hours."]}}